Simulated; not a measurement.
{"formula": "BaSrCuGa", "space_group": "R3m", "property": "magnetic moments under pressure", "method": {"name": "r²SCAN+rVV10, from cells of slightly less and more volume with the shape and atoms relaxed, at 0 K", "program": "dft", "known_error": "In our tests of r²SCAN on three strongly magnetic metals, the net moment's fall with pressure was within 12% of the measured one in two of them, but three times too small in YFe₂, and in 29 crystals whose d ln m/d ln V was 1 or more, another meta-GGA found no magnetic order in half, and typically differed by a factor of two in the rest."}, "notes": ["Its molecules, chains or layers are only weakly bound to one another, so the modulus, and any slope per GPa, is rough."], "caution": "The crystal's structure or ground state is in some doubt; see the notes after the results.", "values": {"log_moment_slope_with_log_volume": -6.98, "hydrostatic_bulk_modulus_GPa": 16.4}, "structure": {"cell": {"a": 4.406, "c": 24.833}, "sites": [["Ba", "3a", 0, 0, 0], ["Sr", "3a", 0, 0, 0.1689], ["Cu", "3a", 0, 0, 0.4221], ["Ga", "3a", 0, 0, 0.7552]], "relaxed_in": "r²SCAN+rVV10", "starting_structure": "a calculated one from the Alexandria database"}, "ground_state": {"method": "r²SCAN+rVV10", "program": "dft", "energy_above_hull_meV_per_atom": 33, "magnetic_order": "ferromagnetic", "kind_of_order_is_decided_in_this_method": false}, "notes_on_the_results": {"notes": ["With 2% less and more volume (steps of 0.02 in ln V), and the shape and atoms relaxed, in the same magnetic order, the pressure changes by +0.34 and −0.32 GPa, which is a bulk modulus of 16.4 GPa. Each 1% of volume changes a by 0.21% and c by 0.58%.", "The integral of the spin density's size, which is 0.14 μB per atom, changes by +14.55% when squeezed and by −13.37% when stretched, so d ln m/d ln V is −6.98. The net moment changes by +0.036 and −0.030 μB per formula unit.", "The remaining notes are on the crystal's structure and ground state.", "The magnetic order is undecided, since no order with opposed spins was tried. DFT often gives a metal weak moments that the real one lacks, so this one's may not be real."]}, "run_times": {"this_property": ["r²SCAN+rVV10 relaxation in a fixed cell, 7 runs (4 atoms, 1,728 k-points, spin-polarised): from 27 s (2 steps) to 1.7 min (4 steps) on 16 vCPUs, summing to 6.9 min."]}}